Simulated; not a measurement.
{"material": "amorphous Si₇₁Ca₁₉B₁₀ oxynitride with 71% N", "nominal_atomic_percent": {"B": 4.35, "Ca": 8.26, "N": 40.12, "O": 16.39, "Si": 30.88}, "how_its_cells_were_made": "The learned potential PET-MAD-S 1.6 cooled 6 melts of about 100 atoms (starting temperature 3600 to 4400 K) at 99 to 120 K/ps, with its pressure corrected to DFT's, to 45% of their starting temperature, and then to 300 K in a few ps. VASP, in r²SCAN+rVV10 without spin, then relaxed each glass's atoms and volume at 0 K. Springs kept the hot anions from pairing. So fast a quench leaves more disorder than a real glass has, and the composition may really crystallise or unmix.", "cell": "Number 2 of 6. One cell's values scatter about the glass's.", "atoms_in_the_cell": {"B": 5, "Ca": 9, "N": 41, "O": 17, "Si": 31}, "structure": {"method": "A learned potential's quench, last relaxed in r²SCAN+rVV10 by our DFT code.", "cubic_cell_side_angstrom": 10.968, "positions_angstrom": {"B": [[3.83, 1.22, 6.51], [8.12, 3.33, 9.54], [7.32, 5.31, 5.1], [3.56, 3.06, 4.65], [8.96, 2.18, 8.37]], "Ca": [[5.77, 5.99, 2.41], [0.67, 5.5, 1.67], [4.69, 1.59, 9.33], [3.07, 3.33, 1.68], [9.01, 7.97, 2.23], [2.54, 9.82, 7.36], [9.43, 0.34, 10.34], [10.11, 7.39, 8.68], [6.37, 2.24, 6.99]], "N": [[5.17, 2.32, 0.72], [9.83, 1.23, 7.76], [0.86, 0.98, 3.5], [3.44, 2.14, 7.52], [7.72, 3.96, 10.78], [0.24, 1.26, 0.66], [3.54, 4.19, 5.7], [9.45, 0.64, 5.04], [9.4, 9.37, 6.76], [7.02, 3.72, 2.4], [8.27, 9.69, 0.76], [9.32, 3.59, 8.64], [6.15, 8.23, 10.77], [3.98, 7.77, 1.49], [7.12, 2.23, 4.75], [8.67, 6.94, 10.85], [6.05, 4.88, 4.67], [8.59, 4.85, 4.49], [7.42, 10.95, 7.01], [10.95, 9.48, 4.41], [3.03, 5.5, 1.9], [5.97, 6.31, 8.55], [7.61, 6.24, 6.18], [2.05, 6.37, 10.51], [9.36, 2.35, 2.92], [6.45, 8.33, 2.58], [7.71, 2.02, 9.05], [3.14, 4.87, 8.41], [3.84, 8.19, 9.17], [8.51, 9.05, 9.17], [0.96, 0.38, 6.33], [0.95, 3.23, 7.34], [1.93, 3.36, 10.5], [4.64, 0.1, 7.05], [9.25, 5.26, 1.9], [7.53, 10.97, 3.08], [1.49, 7.47, 3.1], [3.57, 1.54, 5.12], [6.44, 8.65, 7.18], [4.76, 5.79, 10.57], [5.45, 10.53, 1.15]], "O": [[5.82, 9.83, 4.86], [7.64, 1.38, 0.8], [8.27, 8.73, 4.34], [10.19, 5.44, 6.89], [4.63, 3.2, 3.58], [5.55, 3.61, 8.65], [3.36, 0.96, 2.45], [4.08, 6.52, 4.0], [1.17, 1.02, 9.07], [3.07, 0.9, 10.92], [10.07, 7.18, 5.13], [2.4, 8.66, 5.49], [2.38, 3.06, 3.82], [0.43, 5.26, 9.04], [0.65, 3.46, 2.14], [4.87, 6.63, 6.29], [1.15, 8.29, 8.64]], "Si": [[6.26, 6.97, 7.03], [9.24, 5.9, 5.68], [4.32, 0.88, 1.13], [1.92, 4.77, 9.66], [3.48, 6.34, 0.54], [9.64, 8.77, 5.22], [0.16, 0.24, 4.85], [0.02, 2.0, 2.22], [4.5, 5.5, 5.23], [2.36, 7.59, 9.36], [5.4, 8.77, 1.29], [8.51, 5.39, 0.42], [7.22, 10.87, 1.41], [1.51, 1.69, 10.58], [7.84, 8.48, 10.59], [4.86, 4.99, 8.98], [6.2, 3.3, 3.88], [2.49, 1.41, 3.8], [0.63, 1.49, 7.55], [3.06, 6.93, 2.8], [2.77, 3.63, 7.19], [8.73, 3.98, 2.93], [7.9, 9.37, 7.69], [9.08, 0.18, 6.61], [8.31, 1.32, 3.93], [6.78, 2.81, 0.9], [5.9, 10.17, 6.45], [10.69, 4.26, 7.94], [6.91, 9.48, 3.73], [1.35, 8.48, 4.37], [5.21, 7.33, 9.7]]}}, "density": {"method": "The volume that VASP's r²SCAN+rVV10 gave after the learned potential's quench.", "known_error": "It was 4% from the measured density (root mean square) in 45 oxide glasses and dense films.", "g_per_cm3": 2.68}, "thermal_conductivity": {"method": "Calculated by the harmonic theory of Allen and Feldman, in r²SCAN+rVV10 without spin, by our plane-wave PAW DFT code. That relaxed the cell's atoms again at its volume, to 0.003 eV/Å, and found its force constants by perturbation theory, at 500 eV and Γ. They were interpolated to 4×4×4 wavevectors, with the long-ranged forces of the Born charges. A mode's diffusivity sums its couplings to the others by the heat flux, and we gave that sum's delta function a Gaussian's standard deviation of 1.5 meV, which is four spacings of the lower half of the modes. The modes have Bose–Einstein statistics, and the structure is frozen at every temperature. Anharmonicity, the long free paths of sound waves, any electrons' heat and a film's interfaces are left out.", "known_error": "It usually reads low, and it failed its check on films. For about 55 bulk oxide glasses at room temperature, it gave a median 0.8 of the measured value, and 0.65 to 1.1 for eight in ten. About a quarter of those were measured as diffusivities, which we multiplied by our own heat capacities. For 19 oxide and nitride films the median was 0.8 too, but that range was 0.5 to 1.6, and it predicted the changes between one laboratory's films no better than assuming none. In–Zn and In–Ga–Zn oxides read 0.45 to 0.75, and no oxide of Hf or Zr could be checked. Other temperatures are nearly unchecked, and the cold values can be much lower still, as Si₃N₄'s was at 100 K.", "at_300_k_w_per_m_k": 0.994, "along_x_y_and_z_at_300_k_w_per_m_k": [0.968, 0.938, 1.08], "by_temperature_w_per_m_k": {"100 K": 0.42, "150 K": 0.637, "200 K": 0.795, "250 K": 0.909, "300 K": 0.994, "400 K": 1.11, "500 K": 1.17, "600 K": 1.22}}, "dielectric_response": {"method": "Perturbation theory in r²SCAN+rVV10 by our DFT code, on a shifted 2×2×2 mesh, with the ions' part from the harmonic modes at Γ. One soft mode can dominate that part in a cell.", "known_error": "These weren't themselves checked against measurements. In 356 oxide cells both constants were a median 2% above those of a method in VASP, whose static constant erred by about 25% against measured oxides. That one was 1.6 to 1.8 times too high for five of nine films with much La or Zr, and only 0.4 to 0.6 of the four highest measured constants, those of Nb₂O₅, SrTa₂O₆, LaLuO₃ and a bismuth borate.", "electronic_dielectric_constant": 3.45, "static_dielectric_constant": 8.33, "mean_born_charges_e": {"B": 1.81, "Ca": 2.39, "N": -2.28, "O": -1.96, "Si": 3.11}}, "run_times": ["r²SCAN+rVV10 relaxation, perturbation theory with a field and Allen–Feldman sums in our DFT code (103 atoms): 417 s on 16 vCPUs (AMD EPYC)."]}